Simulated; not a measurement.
{"formula": "Ba2SrFe2O6", "space_group": "I4/mmm", "property": "dielectric response", "method": {"name": "r²SCAN+U (U = 2.5 eV on Fe) finite displacements for the vibrations and the Born charges, by forces and Berry phases, and HSE06 perturbation theory for the electronic permittivity, at 0 K, in its magnetic order and averaged over that order's domains", "program": "dft", "known_error": "In our tests of this method on magnetic insulators in which HSE06 gave a value, most of them with a U, the electronic permittivity was typically 5% from the measured one (12 crystals, whose mean errors reached 10%), and the static one typically 7% (15, many measured at room temperature, whose mean errors reached 21%)."}, "notes": ["Perturbation theory here doesn't take r²SCAN with spin, so the electronic permittivity is HSE06's, on the same structure.", "The indices and the reflectance, at normal incidence, hold well below the gap and above the vibrations, and the polarisability is by Clausius and Mossotti's relation. A single permittivity is a mean over directions, and the single index and the reflectance follow from the mean electronic permittivity. The principal indices are listed lowest first, and the birefringence is their spread.", "Tensors have x along a and y in the plane of a and b, and a Born tensor is that of the atom at its site's listed position, with a row for each direction of the field. An element's sites are numbered in the structure's order.", "The listed frequencies are harmonic, at Γ and transverse, with each degenerate set given once. Stability away from Γ wasn't calculated.", "The remaining notes are on the crystal's structure and ground state.", "In our tests on oxides, the gap in r²SCAN with a U missed measured ones by 0.5 eV on average, and was about as often too wide as too narrow.", "r²SCAN+U can choose the wrong magnetic order, or give one to a crystal that really has none."], "values": {"static_permittivity": 17.5, "electronic_permittivity": 4.38, "ionic_permittivity": 13.1, "refractive_index": 2.09, "principal_refractive_indices": [1.974, 2.148, 2.148], "birefringence": 0.174, "reflectance_below_the_gap": 0.125, "electronic_polarisability_Å3_per_formula_unit": 20.7, "static_permittivity_tensor": [[20.1, 0, 0], [0, 20.1, 0], [0, 0, 12.3]], "electronic_permittivity_tensor": [[4.62, 0, 0], [0, 4.62, 0], [0, 0, 3.9]], "born_charges_e": [{"site": "Ba", "mean": 2.62, "tensor": [[2.64, 0, 0], [0, 2.64, 0], [0, 0, 2.58]]}, {"site": "Sr", "mean": 2.57, "tensor": [[2.17, 0, 0], [0, 2.17, 0], [0, 0, 3.37]]}, {"site": "Fe", "mean": 3.38, "tensor": [[4.13, 0, 0], [0, 4.13, 0], [0, 0, 1.88]]}, {"site": "O1", "mean": -2.26, "tensor": [[-2.04, 0, 0], [0, -2.04, 0], [0, 0, -2.72]]}, {"site": "O2", "mean": -2.51, "tensor": [[-3.72, 0, 0], [0, -2.1, 0], [0, 0, -1.72]]}], "infrared_active_frequencies_cm-1": [108, 153, 180, 196, 250, 277, 378, 475, 557], "permittivity_that_each_adds": [1.07, 1.38, 1.13, 0.61, 1.82, 5.85, 0.59, 0.44, 0.2], "other_optical_frequencies_cm-1": [69, 125, 161, 187, 226, 256, 282, 283, 429, 474, 583], "highest_polar_longitudinal_frequency_cm-1": 622}, "structure": {"cell": {"a": 3.971, "c": 20.779}, "sites": [["Ba", "4e", 0, 0, 0.1789], ["Sr", "2a", 0, 0, 0], ["Fe", "4e", 0, 0, 0.4026], ["O", "4e", 0, 0, 0.3109], ["O", "8g", 0, 0.5, 0.0803]], "relaxed_in": "r²SCAN+U (U = 2.5 eV on Fe)", "starting_structure": "a calculated one from the Open Quantum Materials Database"}, "ground_state": {"method": "r²SCAN+U", "program": "dft", "energy_above_hull_meV_per_atom": 0, "magnetic_order": "antiferromagnetic"}, "notes_on_the_results": {"notes": ["Of the 13.1 that the ions add to the mean permittivity, 5.85 comes from the vibration at 277 cm⁻¹ (kinetic energy 75% O and 22% Fe), 1.82 from that at 250 cm⁻¹ (83% O and 16% Fe) and 1.38 from that at 153 cm⁻¹ (48% Ba, 25% Fe and 25% O). The lowest vibration that adds 0.1 or more is at 108 cm⁻¹ (53% Sr and 39% Ba), and adds 1.07. The polar vibrations' mean frequency, weighted by what each adds and taken over inverse squares, is 204 cm⁻¹.", "The lowest optical vibration's kinetic energy is 71% Ba, 18% Fe and 11% O, and the highest one's 81% O and 19% Fe.", "The structure's symmetry forbids piezoelectricity.", "For comparison, the crystal was relaxed again and calculated wholly in PBEsol, with a U of 3.5 eV on Fe. Its volume there is 2.3% smaller. Its gap on the k-mesh is then 1.87 eV. That gives a mean electronic permittivity of 5.58 and a static one of 19.6, with the lowest vibration at 68 cm⁻¹. That relaxation, and any run in PBEsol with phonons or Berry phases, count in this record's times, but not in its values."]}, "run_times": {"this_property": ["r²SCAN+U finite-difference Γ-point phonons with their ground state (22 atoms, 48 k-points, spin-polarised): 7.7 min on 16 vCPUs (Intel Xeon).", "r²SCAN+U single point with Berry-phase polarisation, 15 runs (22 atoms, 5×5×5 k-mesh, spin-polarised): 8 s to 2.0 min each on 16 vCPUs, summing to 12 min.", "HSE06 single point (22 atoms, 24 k-points, spin-polarised): 45 s on 16 vCPUs (Intel Xeon).", "HSE06 DFPT permittivity and Born charges with their ground state (22 atoms, 24 k-points, further k-points of its own for the field's response, spin-polarised): 6.5 min on 32 vCPUs (Intel Xeon).", "PBEsol+U single point (22 atoms, 32 k-points, spin-polarised): 15 s on 4 vCPUs (AMD EPYC).", "PBEsol+U single point (22 atoms, 128 k-points, spin-polarised): 11 s on 16 vCPUs (Intel Xeon).", "PBEsol+U relaxation (22 atoms, 32 k-points, spin-polarised, 5 steps): 13 s on 16 vCPUs (AMD EPYC).", "PBEsol+U single point with band energies, 2 runs (22 atoms, 128 k-points, spin-polarised): 17 s (bands at 40 k-points) and 26 s (bands at 56 k-points) on 16 vCPUs.", "PBEsol+U DFPT Γ-point phonons, permittivity and Born charges with their ground state (22 atoms, 48 k-points, further k-points of its own for the field's response, spin-polarised): 5.1 min on 16 vCPUs (Intel Xeon).", "Together these used 11 vCPU-hours."]}}